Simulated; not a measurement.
{"formula": "YRhNpO6", "space_group": "P-31c", "property": "Bader charges", "method": {"name": "r²SCAN+U (U = 1 eV on Np), with Bader's analysis of the density", "program": "our DFT code", "known_error": "In our tests on over 100 crystals, our DFT code's and VASP's mean charges of an element differed by 0.01 e in the median, and by about 0.3 e at most, in perchlorates, where our DFT code's match a calculation with all the electrons."}, "notes": ["A Bader charge is not an oxidation state: in a salt it's usually smaller, and in an alloy it also counts how the atoms share the space.", "Our own script averages the atoms' charges, and gives any maximum of the density on a bond between two like atoms of a non-metal or metalloid to those atoms.", "The values leave out spin–orbit coupling.", "The remaining notes are on the crystal's structure and ground state.", "The ground state's moments on neptunium are the spins alone, without the orbital moments that spin–orbit coupling brings. The real moments on neptunium, and their order, may be quite different, or they may vanish.", "r²SCAN+U can choose the wrong magnetic order, or give one to a crystal that really has none."], "caution": "The crystal's structure or ground state is in some doubt; see the notes after the results.", "values": {"mean_charges_e": {"Y": 2.33, "Rh": 1.42, "Np": 2.77, "O": -1.09}, "mean_basin_volumes_Å3": {"Y": 12.8, "Rh": 11.5, "Np": 14.0, "O": 13.6}}, "structure": {"cell": {"a": 5.226, "c": 10.115}, "sites": [["Y", "2b", 0, 0, 0], ["Rh", "2c", "1/3", "2/3", 0.25], ["Np", "2d", "2/3", "1/3", 0.25], ["O", "12i", 0.0079, 0.3505, 0.1366]], "relaxed_in": "r²SCAN+U (U = 1 eV on Np)", "starting_structure": "a calculated one from the Alexandria database"}, "ground_state": {"method": "r²SCAN+U", "program": "our DFT code", "energy_above_hull_meV_per_atom": 51, "magnetic_order": "antiferromagnetic", "kind_of_order_is_decided_in_this_method": false}, "notes_on_the_results": {"notes": ["The remaining notes are on the crystal's structure and ground state.", "The magnetic order is undecided, since the lowest states are too close to rank with confidence."]}, "run_times": {"this_property": ["Our DFT code, r²SCAN+U single point with Bader charges (18 atoms, 196 k-points, spin-polarised): 48 s on 16 vCPUs (Intel Xeon)."]}}